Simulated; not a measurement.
{"formula": "Ba2InF8", "space_group": "C2/m", "property": "magnetocrystalline anisotropy and orbital moments", "method": {"name": "r²SCAN with spin–orbit coupling, by second variation with a local stand-in for r²SCAN's exchange–correlation kernel in the spins' response", "program": "dft", "known_error": "Our tests hardly cover such a crystal, and so don't give its error."}, "notes": ["These values belong to the calculated collinear order, which may well not be the real one, and another order would have others.", "Orbital moments are means over a site's atoms, within atomic spheres, in second variation, and positive where parallel to the atom's spin.", "The finest k-mesh has 800 points, with 100 empty bands and a smearing of 0.05 eV.", "The anisotropy is for 0 K, and includes the dipolar energy. We haven't tested the orbital moments against measurements.", "An element's sites are numbered as they come in the structure.", "The remaining notes are on the crystal's structure and ground state.", "Where the moments lie on non-metals, the gap in r²SCAN can be far narrower than a hybrid functional's.", "r²SCAN can choose the wrong magnetic order, or give one to a crystal that really has none."], "caution": "Some of these results are doubtful; see the notes after them.", "values": {"anisotropy_constant_MJ_per_m3": 0.029, "anisotropy_energy_meV_per_magnetic_atom": 0.015, "easy_axis": "[0.02 0 1]", "hard_axis": "[1 0 0.85]", "direction_is_clear_of_the_known_error": false, "spin_magnetisation_T": 0.07, "orbital_moments_μB": {"spins along [0.02 0 1]": {"F4": 0.0}, "spins along b": {"F4": 0.005}}}, "structure": {"cell": {"a": 14.996, "b": 4.425, "c": 5.378, "beta": 110.53}, "sites": [["Ba", "4i", 0.3234, 0, 0.3125], ["In", "2a", 0, 0, 0], ["F", "4i", 0.0862, 0, 0.3895], ["F", "4i", 0.1253, 0, 0.9263], ["F", "4i", 0.2803, 0, 0.7496], ["F", "4i", 0.4959, 0, 0.1762]], "relaxed_in": "r²SCAN", "starting_structure": "a calculated one from the Alexandria database"}, "ground_state": {"method": "r²SCAN", "program": "dft", "energy_above_hull_meV_per_atom": 98, "magnetic_order": "ferromagnetic", "kind_of_order_is_decided_in_this_method": false}, "notes_on_the_results": {"notes": ["These values may be far off, even in sign, since it is an insulator in which F's moment isn't that of a d shell.", "Spin–orbit coupling is added to the collinear state by second variation. In r²SCAN the spin moments within atomic spheres are F4 0.46 μB. Without spin–orbit coupling, and on a rough k-mesh, the gap is about 0.3 eV.", "The easiest direction comes out as [0.02 0 1]. Spins along b cost 0.0153 meV per magnetic atom more, and along [1 0 0.85], the hardest, 0.0161. The barrier between the first two is K = 0.0293 MJ/m³. K is less than semilocal functionals usually miss by in an insulator, so which direction is easier isn't settled.", "In meV per magnetic atom, the energy along b less that along [0.02 0 1] is made of +0.0124 from spin–orbit coupling in second variation and +0.0029 from the dipolar fields of every atom's moment, an anion's too (without a sample's shape). Half the change in each element's spin–orbit energy is Ba +0.0045, In +0.0000, F +0.0077. That splits what two elements cause together equally between them, and would add up to the first part if second order were exact.", "The anisotropy field 2|K|/M would be 1.05 T and the hardness 2.75, but no field, magnetic hardness or energy product is given as a value, since K's sign isn't settled.", "The remaining notes are on the crystal's structure and ground state.", "The magnetic order is undecided, since the lowest states are too close to rank with confidence.", "The gap depends on the order: in r²SCAN and on the same k-points, another state, with opposed spins and no net moment, has a gap that is 0.13 eV wider."]}, "run_times": {"this_property": ["r²SCAN single point with force-theorem magnetic anisotropy, 2 runs (11 atoms, 100 k-points, spin-polarised): 18 s and 58 s (800-point k-mesh for the non-self-consistent bands) on 16 vCPUs.", "pymatgen, Ewald sums of magnetic dipoles: 2 s on 4 vCPUs (Intel Xeon).", "Together these used 20 vCPU-minutes."]}}